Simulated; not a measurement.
{"material": "amorphous SiO₂/largely crystalline HfO₂ with an oxide layer of 75% Ce and 25% Ta", "family": "dipole layers between amorphous silica and largely crystalline hafnia", "design": {"dopant": "Ce", "codopant": "Ta", "share": 25}, "added_cations_1e14_per_cm2": {"Ce": 5.44, "Ta": 1.81}, "method": "Learned potentials made this structure. NEP89 quenched the two films, and PET-MAD relaxed them, and then, with every mass set to 25 u, melted the middle of the stack at 5000 K, held it at 3200 K for 4.5 ps, cooled it to 1400 K in 9 ps and then to 100 K, and relaxed it. r²SCAN at 500 eV (PAW, Γ point, dipole correction) then relaxed it for up to 12 steps, towards 0.12 eV/Å. Atoms tagged 0 stayed where the potentials put them, and those tagged 2 moved as one body. The undoped stacks' and crystalline oxides' values were calculated beforehand in the DFT code, with the same PAW files. A threshold shift is the vacuum step of a blank, which is the same stack with a layer of HfO₂, less this stack's.", "check_against_measurements": "This method missed its check: for six elements, differences between mean shifts were 0.32 V off, where 0.25 was allowed and predicting no change gives 0.44. That supports a large change's direction, and not its size. The other quantities are unchecked. No measured shift was compared for Ce.", "limits": "There is no silicon channel, gate metal or fixed charge, and the layer was put at the interface by hand. The potentials have no explicit long-range electrostatics. PET-MAD's energies favour large dipoles more than r²SCAN's do, so it probably exaggerates differences between layers. The slab's free faces can set its gap. The melt's height is fixed by an assumed volume for each oxide, which the added thickness mostly repeats.", "note": "This is one small glass. Its step scatters from glass to glass by 0.6 to 1.2 V, depending on the layer, so only the mean of many is a prediction. A state's shares are as the DFT code divides it among the atoms, and another division would give other shares.", "zero_of_the_shifts": "The blank only adds HfO₂ to HfO₂, which should shift nothing, yet its vacuum step lies 0.26 ± 0.05 V from that of the stack with no layer, for an unknown cause. So the zero of these shifts is unsure by about that much, and those from the blank were mostly more negative than the measured ones.", "threshold_shift_of_all_cells_V": {"mean": -0.373, "standard_error": 0.055, "cells": 120, "mean_from_the_stack_with_no_layer": -0.098}, "r2SCAN": {"vacuum_step_hafnia_less_silica_eV": -1.589, "slab_gap_eV": 1.377, "highest_filled_state_shares": {"O": 0.94, "Si": 0.01, "Hf": 0.03, "Ce": 0.02, "Ta": 0.0}, "lowest_empty_state_shares": {"O": 0.05, "Si": 0.0, "Hf": 0.0, "Ce": 0.95, "Ta": 0.0}, "threshold_shift_V": 0.175, "largest_force_left_eV_per_angstrom": 0.859, "dopants": {"Ce": {"effective_coordination_number": 5.18, "oxygen_bond_angstrom": 2.241, "share_of_its_oxygens_on_Si": 0.35, "share_of_its_oxygens_on_Hf": 0.46}, "Ta": {"effective_coordination_number": 4.95, "oxygen_bond_angstrom": 1.949, "share_of_its_oxygens_on_Si": 0.36, "share_of_its_oxygens_on_Hf": 0.45}}, "Si_O_Si_bridges": 40, "oxygens_on_one_Si": 17, "O_O_bonds": 0}, "structure_from_the_learned_potentials": {"cell_angstrom": [10.5, 10.5, 29.0], "elements": "O O O O O Si Si O Si Si Si O Si Si O O O Si O Si Si O O Si Si Si O O O O O Si O O O O O O O O Si O O O Si O O O O O O O O Si O O O Si Si O Si Si Si O Si O Si O O O O O Hf O O O Hf O Hf O O O O O O O Hf O O O Hf Hf O O O O Hf O O O O O O Hf Hf O Hf O Hf O O Hf O O Hf Hf O O Hf O Hf O Hf O Hf O Hf O O Hf O Hf O O Hf O O O O O O O Hf Hf O O O O O O Ce O O O Ce Ta Ce O O O O O Ce O Ce Ce Ta O O", "tags": "1010110000001111001011010011000100110011101000010101110010110100101101102112222212121122122122212121111111122221112221122112111222121212212112111111111111111111111111111", "positions_angstrom": [[8.977, 7.507, 9.999], [6.463, 9.793, 5.001], [6.491, 5.427, 13.511], [7.145, 3.904, 5.382], [4.804, 2.888, 10.887], [9.16, 0.922, 8.675], [5.062, 9.721, 5.839], [4.737, 3.018, 5.925], [2.286, 0.317, 5.919], [1.471, 7.931, 7.188], [6.609, 5.971, 8.274], [3.157, 4.156, 7.655], [1.877, 7.227, 10.135], [8.113, 5.312, 13.501], [1.231, 7.888, 8.799], [9.175, 0.891, 13.517], [5.326, 6.929, 7.9], [5.747, 4.28, 6.117], [0.959, 6.835, 11.416], [3.699, 2.698, 7.115], [8.63, 9.05, 10.35], [1.295, 10.169, 11.926], [3.79, 0.089, 5.283], [2.802, 9.892, 11.348], [8.681, 3.822, 5.95], [6.807, 9.943, 8.268], [9.544, 10.09, 9.503], [3.496, 10.124, 15.084], [4.597, 8.189, 5.73], [6.177, 4.528, 7.668], [0.676, 4.201, 8.294], [3.842, 2.098, 9.876], [8.748, 3.639, 7.57], [8.982, 10.395, 5.062], [3.571, 3.004, 13.619], [6.901, 5.9, 9.872], [1.889, 9.407, 6.63], [8.011, 6.479, 7.554], [9.672, 2.24, 9.48], [7.535, 0.922, 8.463], [2.17, 4.342, 8.921], [4.516, 2.015, 8.334], [2.898, 8.419, 10.63], [9.978, 0.842, 7.278], [9.97, 1.032, 5.662], [5.452, 10.163, 7.378], [8.366, 7.775, 5.239], [2.464, 3.025, 9.83], [2.732, 6.909, 6.936], [7.126, 7.41, 15.635], [0.962, 0.732, 5.055], [3.388, 0.601, 10.411], [3.852, 9.803, 12.631], [10.274, 5.817, 18.681], [9.45, 2.54, 5.303], [2.49, 1.681, 6.792], [0.775, 7.228, 19.119], [7.912, 9.303, 5.58], [3.563, 8.901, 14.005], [7.052, 9.241, 9.737], [9.066, 6.73, 6.294], [8.441, 6.064, 10.467], [4.341, 6.862, 6.59], [4.889, 5.607, 5.685], [5.526, 7.518, 15.761], [9.337, 5.275, 5.612], [9.732, 3.724, 8.834], [5.479, 9.026, 16.578], [0.046, 7.358, 6.624], [2.503, 5.749, 9.689], [9.297, 4.834, 9.893], [7.828, 9.237, 7.214], [9.485, 9.409, 22.459], [1.24, 9.886, 17.304], [9.014, 2.429, 16.679], [0.098, 0.66, 22.179], [6.817, 7.659, 23.55], [5.665, 2.409, 23.989], [4.226, 2.408, 22.469], [2.857, 9.401, 23.932], [9.211, 9.347, 20.392], [0.413, 5.91, 23.995], [6.333, 1.63, 15.968], [5.666, 5.913, 23.989], [6.726, 2.301, 19.735], [1.503, 2.17, 19.441], [6.818, 4.16, 23.555], [2.856, 5.904, 23.943], [1.466, 9.564, 20.003], [0.099, 4.158, 22.182], [9.482, 2.41, 22.462], [2.529, 7.765, 19.918], [2.82, 0.658, 21.984], [5.346, 4.158, 22.173], [2.857, 2.4, 23.948], [3.774, 7.738, 18.431], [9.484, 5.91, 22.458], [3.935, 2.384, 20.312], [0.414, 2.407, 23.999], [10.155, 6.292, 17.089], [6.611, 5.837, 20.148], [3.972, 9.404, 20.379], [6.084, 2.806, 13.214], [2.129, 0.697, 16.173], [9.046, 7.604, 15.966], [8.826, 8.127, 18.146], [10.413, 9.292, 18.663], [5.347, 7.656, 22.164], [4.228, 5.906, 22.468], [2.823, 7.646, 21.983], [8.104, 2.413, 23.927], [7.766, 7.658, 19.855], [9.202, 2.5, 20.287], [3.649, 5.845, 20.233], [1.566, 7.655, 23.568], [1.564, 4.154, 23.575], [8.073, 4.159, 21.97], [1.129, 2.459, 16.688], [5.084, 5.902, 18.544], [8.073, 0.664, 21.97], [6.814, 0.66, 23.552], [4.867, 6.241, 16.498], [2.733, 0.66, 19.891], [8.104, 9.41, 23.92], [2.65, 3.954, 19.803], [9.547, 0.657, 18.579], [7.933, 0.632, 19.836], [2.821, 4.147, 21.991], [0.414, 9.407, 23.996], [4.23, 9.406, 22.461], [4.744, 7.866, 14.382], [1.566, 0.656, 23.57], [0.885, 4.417, 14.618], [0.101, 7.66, 22.174], [7.705, 4.142, 19.799], [5.666, 9.409, 23.982], [8.105, 5.913, 23.922], [9.279, 6.064, 20.126], [8.075, 7.657, 21.967], [6.655, 0.275, 18.079], [8.548, 5.956, 12.051], [5.344, 0.66, 22.167], [10.243, 2.645, 18.306], [5.225, 9.287, 18.694], [10.175, 8.474, 14.377], [6.328, 4.274, 18.162], [6.284, 7.558, 18.474], [9.11, 6.162, 14.488], [6.379, 10.193, 14.302], [3.869, 0.457, 18.237], [4.908, 4.361, 12.513], [3.128, 5.495, 13.866], [3.739, 2.174, 16.064], [0.951, 4.66, 18.978], [9.864, 2.547, 14.86], [10.332, 10.007, 13.237], [2.808, 4.158, 15.432], [8.68, 9.717, 16.087], [3.714, 4.198, 18.136], [8.655, 3.802, 13.653], [9.138, 4.401, 18.406], [9.036, 9.307, 11.892], [0.911, 6.426, 13.512], [6.682, 9.432, 20.159], [5.332, 2.356, 17.892], [4.959, 1.363, 14.056], [6.94, 10.302, 16.06], [2.188, 8.1, 13.83], [0.945, 0.627, 14.574]]}, "structure_after_r2SCAN": {"cell_angstrom": [10.5, 10.5, 29.0], "elements": "O O O O O Si Si O Si Si Si O Si Si O O O Si O Si Si O O Si Si Si O O O O O Si O O O O O O O O Si O O O Si O O O O O O O O Si O O O Si Si O Si Si Si O Si O Si O O O O O Hf O O O Hf O Hf O O O O O O O Hf O O O Hf Hf O O O O Hf O O O O O O Hf Hf O Hf O Hf O O Hf O O Hf Hf O O Hf O Hf O Hf O Hf O Hf O O Hf O Hf O O Hf O O O O O O O Hf Hf O O O O O O Ce O O O Ce Ta Ce O O O O O Ce O Ce Ce Ta O O", "tags": "1010110000001111001011010011000100110011101000010101110010110100101101102112222212121122122122212121111111122221112221122112111222121212212112111111111111111111111111111", "positions_angstrom": [[8.973, 7.465, 9.818], [6.463, 9.793, 5.001], [6.157, 5.709, 12.872], [7.145, 3.904, 5.382], [4.674, 2.363, 11.113], [9.159, 0.903, 8.676], [5.062, 9.721, 5.839], [4.737, 3.018, 5.925], [2.286, 0.317, 5.919], [1.471, 7.931, 7.188], [6.609, 5.971, 8.274], [3.157, 4.156, 7.655], [1.766, 7.192, 10.116], [7.718, 5.365, 13.236], [1.188, 7.887, 8.779], [8.978, 0.849, 13.09], [5.326, 6.929, 7.9], [5.747, 4.28, 6.117], [0.754, 6.747, 11.284], [3.699, 2.698, 7.115], [8.586, 8.974, 10.263], [0.965, 10.304, 11.615], [3.79, 0.089, 5.283], [2.478, 9.94, 11.138], [8.681, 3.822, 5.95], [6.807, 9.943, 8.268], [9.506, 10.057, 9.488], [3.019, 10.331, 14.903], [4.597, 8.189, 5.73], [6.177, 4.528, 7.668], [0.676, 4.201, 8.294], [3.763, 1.957, 9.837], [8.748, 3.639, 7.57], [8.982, 10.395, 5.062], [3.089, 3.463, 13.393], [6.899, 5.868, 9.866], [1.889, 9.407, 6.63], [8.011, 6.479, 7.554], [9.697, 2.213, 9.478], [7.533, 0.92, 8.475], [2.171, 4.355, 8.909], [4.516, 2.015, 8.334], [2.726, 8.385, 10.684], [9.978, 0.842, 7.278], [9.97, 1.032, 5.662], [5.452, 10.163, 7.378], [8.366, 7.775, 5.239], [2.554, 3.113, 9.887], [2.732, 6.909, 6.936], [6.502, 7.814, 15.27], [0.962, 0.732, 5.055], [3.064, 0.485, 10.035], [3.447, 10.056, 12.469], [9.661, 5.898, 18.416], [9.45, 2.54, 5.303], [2.49, 1.681, 6.792], [0.129, 7.309, 18.892], [7.912, 9.303, 5.58], [2.974, 9.15, 13.786], [7.011, 9.194, 9.705], [9.066, 6.73, 6.294], [8.46, 6.061, 10.386], [4.341, 6.862, 6.59], [4.889, 5.607, 5.685], [4.899, 7.672, 15.489], [9.337, 5.275, 5.612], [9.735, 3.69, 8.828], [4.769, 9.135, 16.329], [0.046, 7.358, 6.624], [2.505, 5.759, 9.686], [9.279, 4.779, 9.901], [7.828, 9.237, 7.214], [8.798, 9.489, 22.174], [0.664, 10.034, 17.138], [8.498, 2.464, 16.35], [-0.589, 0.739, 21.894], [6.13, 7.738, 23.265], [4.978, 2.489, 23.704], [3.539, 2.487, 22.184], [2.17, 9.48, 23.647], [8.544, 9.422, 20.104], [-0.274, 5.989, 23.71], [5.73, 1.645, 15.752], [4.979, 5.992, 23.704], [6.087, 2.381, 19.435], [0.857, 2.255, 19.176], [6.13, 4.239, 23.27], [2.169, 5.984, 23.658], [0.799, 9.634, 19.772], [-0.588, 4.237, 21.898], [8.795, 2.489, 22.177], [1.891, 7.839, 19.637], [2.133, 0.737, 21.699], [4.658, 4.237, 21.888], [2.17, 2.479, 23.663], [3.141, 7.794, 18.146], [8.797, 5.989, 22.173], [3.284, 2.449, 20.025], [-0.274, 2.486, 23.714], [9.605, 6.395, 16.836], [5.965, 5.921, 19.858], [3.307, 9.493, 20.081], [5.626, 3.201, 13.441], [1.676, 0.819, 16.08], [8.455, 7.7, 15.74], [8.198, 8.193, 17.867], [9.776, 9.386, 18.407], [4.66, 7.735, 21.879], [3.541, 5.985, 22.184], [2.136, 7.725, 21.698], [7.417, 2.493, 23.642], [7.123, 7.744, 19.577], [8.539, 2.596, 19.999], [3.009, 5.924, 19.959], [0.878, 7.734, 23.283], [0.877, 4.234, 23.29], [7.386, 4.239, 21.685], [0.629, 2.589, 16.47], [4.478, 5.987, 18.269], [7.386, 0.743, 21.685], [6.127, 0.74, 23.268], [4.396, 6.326, 16.215], [2.056, 0.734, 19.612], [7.417, 9.49, 23.635], [2.024, 4.032, 19.525], [8.92, 0.744, 18.342], [7.278, 0.705, 19.552], [2.134, 4.227, 21.706], [-0.273, 9.487, 23.711], [3.543, 9.485, 22.176], [4.038, 7.992, 14.143], [0.879, 0.735, 23.286], [0.301, 4.302, 14.238], [-0.586, 7.74, 21.889], [7.082, 4.224, 19.506], [4.978, 9.489, 23.697], [7.418, 5.993, 23.637], [8.63, 6.125, 19.842], [7.388, 7.737, 21.682], [6.04, 0.313, 17.814], [8.596, 6.046, 11.989], [4.656, 0.739, 21.882], [9.615, 2.72, 18.004], [4.58, 9.37, 18.429], [9.719, 8.436, 14.308], [5.719, 4.356, 17.878], [5.658, 7.665, 18.194], [8.449, 6.114, 14.459], [5.85, 10.376, 13.994], [3.194, 0.567, 17.922], [4.579, 4.421, 12.207], [2.235, 6.008, 14.176], [3.209, 2.337, 15.791], [0.338, 4.746, 18.702], [9.346, 2.495, 14.488], [10.194, 9.937, 13.082], [2.124, 4.248, 15.352], [8.131, 9.868, 15.843], [3.096, 4.291, 17.853], [8.114, 3.817, 13.31], [8.522, 4.485, 18.111], [8.946, 9.06, 11.822], [0.314, 6.485, 13.379], [6.016, 9.507, 19.909], [4.743, 2.431, 17.606], [4.427, 1.553, 13.813], [6.345, 10.292, 15.777], [1.49, 8.611, 13.508], [0.552, 0.694, 14.433]]}, "run_times": ["melt and quench of 2 cells with the learned potential PET-MAD, 64 runs (169 atoms): 2,068 to 5,326 s each on 4 vCPUs (AMD EPYC, Intel Xeon).", "r²SCAN relaxation, 127 runs (169 atoms): 461 to 5,617 s each on 16 vCPUs (AMD EPYC, Intel Xeon).", "HSE06 single point, 4 runs (169 atoms): 771 to 1,297 s each on 16 vCPUs (AMD EPYC, Intel Xeon)."]}